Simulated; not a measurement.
{"material": "amorphous SiO₂/largely crystalline HfO₂ with an oxide layer of 75% Sn and 25% C", "family": "dipole layers between amorphous silica and largely crystalline hafnia", "design": {"dopant": "C", "codopant": "Sn", "share": 75}, "added_cations_1e14_per_cm2": {"C": 1.81, "Sn": 5.44}, "method": "Learned potentials made this structure. NEP89 quenched the two films, and PET-MAD relaxed them, and then, with every mass set to 25 u, melted the middle of the stack at 5000 K, held it at 3200 K for 4.5 ps, cooled it to 1400 K in 9 ps and then to 100 K, and relaxed it. r²SCAN at 500 eV (PAW, Γ point, dipole correction) then relaxed it for up to 12 steps, towards 0.12 eV/Å. Atoms tagged 0 stayed where the potentials put them, and those tagged 2 moved as one body. The undoped stacks' and crystalline oxides' values were calculated beforehand in the DFT code, with the same PAW files. A threshold shift is the vacuum step of a blank, which is the same stack with a layer of HfO₂, less this stack's. In trials with C alone, no chain of bonds joined the silica to the hafnia in 12 of 16 cells. The shift of such a cell is that of two separate faces with the oxide between them, and not of a bonded gate stack. About half of the carbon was free CO₂.", "check_against_measurements": "This method missed its check: for six elements, differences between mean shifts were 0.32 V off, where 0.25 was allowed and predicting no change gives 0.44. That supports a large change's direction, and not its size. The other quantities are unchecked. No measured shift was compared for C. No measured shift was compared for Sn.", "limits": "There is no silicon channel, gate metal or fixed charge, and the layer was put at the interface by hand. The potentials have no explicit long-range electrostatics. PET-MAD's energies favour large dipoles more than r²SCAN's do, so it probably exaggerates differences between layers. The slab's free faces can set its gap. The melt's height is fixed by an assumed volume for each oxide, which the added thickness mostly repeats.", "note": "This is one small glass. Its step scatters from glass to glass by 0.6 to 1.2 V, depending on the layer, so only the mean of many is a prediction. A state's shares are as the DFT code divides it among the atoms, and another division would give other shares.", "zero_of_the_shifts": "The blank only adds HfO₂ to HfO₂, which should shift nothing, yet its vacuum step lies 0.26 ± 0.05 V from that of the stack with no layer, for an unknown cause. So the zero of these shifts is unsure by about that much, and those from the blank were mostly more negative than the measured ones. This layer's mean shift is negative from the blank and positive from the stack with no layer, so the calculation doesn't show which way it moves a threshold.", "threshold_shift_of_all_cells_V": {"mean": -0.036, "standard_error": 0.083, "cells": 109, "mean_from_the_stack_with_no_layer": 0.243}, "r2SCAN": {"vacuum_step_hafnia_less_silica_eV": -1.614, "slab_gap_eV": 3.172, "highest_filled_state_shares": {"Si": 0.0, "O": 0.96, "Hf": 0.03, "Sn": 0.01, "C": 0.0}, "lowest_empty_state_shares": {"Si": 0.01, "O": 0.57, "Hf": 0.08, "Sn": 0.32, "C": 0.01}, "threshold_shift_V": -0.303, "largest_force_left_eV_per_angstrom": 0.108, "dopants": {"C": {"effective_coordination_number": 2.46, "oxygen_bond_angstrom": 1.223, "share_of_its_oxygens_on_Si": 0.0, "share_of_its_oxygens_on_Hf": 0.4}, "Sn": {"effective_coordination_number": 5.1, "oxygen_bond_angstrom": 2.054, "share_of_its_oxygens_on_Si": 0.09, "share_of_its_oxygens_on_Hf": 0.7}}, "Si_O_Si_bridges": 47, "oxygens_on_one_Si": 2, "O_O_bonds": 0}, "structure_from_the_learned_potentials": {"cell_angstrom": [10.5, 10.5, 29.0], "elements": "Si Si O O Si O Si O O O O O Si O O O Si O O O O Si O O Si O O O O O Si O O O O O O Si O O Si O O O Si O O O O O O Si O Si O O O Si O Si Si O Si Si Si Si Si O Si O Si O O O O Hf O Hf O O Hf O O Hf Hf Hf O Hf Hf O Hf O O O O O O O O Hf Hf O O O Hf Hf O Hf O O O O O Hf O O Hf Hf O O O Hf O O O O O Hf O O O Hf Hf O O O O Hf Hf Hf O O O O O Sn O O O O O O O O O O C Sn Sn O O Sn C Sn O Sn O O", "tags": "111011001010100101001111001110011000111011100111001000000111101000000110222122221111121121111222212122212212221121122211112111211122212211212121111111111111111111111111", "positions_angstrom": [[9.72, 7.463, 11.406], [9.831, 4.605, 11.069], [9.516, 7.615, 9.788], [8.092, 8.083, 7.508], [0.198, 2.818, 8.863], [10.378, 5.998, 11.677], [3.524, 4.917, 7.534], [3.116, 3.634, 6.59], [1.962, 9.648, 10.646], [4.098, 6.416, 5.042], [4.122, 3.236, 11.123], [0.769, 2.7, 5.613], [1.725, 9.045, 12.196], [2.774, 8.664, 6.012], [2.64, 6.227, 7.175], [7.687, 1.418, 9.421], [5.498, 5.743, 5.674], [0.119, 4.244, 9.676], [1.29, 6.825, 5.086], [4.812, 10.078, 5.606], [4.092, 8.386, 10.009], [4.378, 4.64, 10.343], [6.804, 0.341, 16.626], [3.905, 0.561, 10.539], [6.309, 0.128, 5.8], [5.06, 5.32, 7.181], [8.283, 7.713, 12.123], [4.139, 5.952, 11.234], [3.358, 4.632, 9.095], [6.863, 2.955, 7.244], [2.055, 2.389, 6.569], [5.202, 2.087, 9.01], [2.905, 7.935, 12.351], [10.346, 6.828, 7.427], [1.585, 2.335, 8.127], [8.13, 5.674, 8.522], [1.693, 9.591, 13.815], [7.392, 0.746, 10.882], [6.098, 1.513, 11.478], [6.619, 6.899, 5.618], [10.073, 1.785, 11.657], [10.465, 1.719, 10.06], [5.548, 8.036, 12.18], [3.594, 10.123, 8.041], [2.75, 7.057, 5.781], [10.048, 3.36, 12.07], [5.907, 4.62, 9.799], [7.117, 9.655, 10.762], [6.418, 1.572, 5.041], [9.166, 7.465, 5.186], [8.638, 1.049, 11.835], [3.431, 10.082, 6.435], [10.021, 4.987, 5.676], [7.791, 7.989, 5.901], [2.642, 0.963, 6.071], [6.151, 4.342, 5.067], [6.517, 0.387, 7.385], [4.179, 7.555, 11.432], [0.207, 8.528, 12.063], [3.338, 9.806, 9.699], [4.806, 1.873, 10.575], [9.66, 3.036, 7.596], [7.226, 5.518, 9.854], [9.029, 7.041, 8.348], [10.364, 6.546, 5.816], [6.956, 3.012, 5.61], [6.589, 1.735, 8.271], [8.534, 3.008, 5.214], [9.867, 3.431, 6.021], [8.225, 4.808, 10.909], [6.934, 8.152, 11.344], [7.341, 9.453, 5.348], [6.074, 7.48, 23.953], [8.466, 9.229, 21.946], [3.266, 0.479, 23.9], [0.436, 3.956, 18.67], [5.745, 2.23, 22.142], [9.883, 0.476, 22.431], [6.073, 0.48, 23.953], [3.216, 9.23, 21.943], [2.975, 5.952, 16.386], [9.545, 2.448, 18.207], [0.496, 1.03, 12.741], [5.716, 0.306, 18.758], [3.09, 2.204, 19.796], [7.217, 9.229, 23.53], [1.742, 7.294, 19.826], [8.256, 2.198, 19.896], [4.632, 7.48, 22.426], [3.594, 0.409, 15.783], [2.869, 9.128, 19.833], [4.192, 9.294, 18.305], [1.91, 0.579, 19.859], [5.745, 5.729, 22.141], [3.216, 2.231, 21.944], [0.824, 0.476, 23.956], [3.216, 5.733, 21.944], [4.226, 1.69, 18.195], [8.514, 3.98, 23.905], [8.311, 5.695, 19.807], [1.969, 5.727, 23.531], [6.073, 3.981, 23.955], [0.494, 9.228, 22.143], [2.195, 3.92, 15.565], [7.218, 5.729, 23.531], [1.969, 2.227, 23.531], [3.904, 7.772, 16.01], [7.218, 2.228, 23.531], [0.824, 3.978, 23.959], [3.264, 3.979, 23.899], [7.218, 0.441, 20.182], [4.246, 7.476, 20.334], [8.466, 2.23, 21.947], [5.48, 7.692, 17.77], [9.014, 0.02, 17.891], [3.266, 7.48, 23.902], [9.881, 7.477, 22.431], [4.632, 3.98, 22.427], [7.231, 3.881, 16.732], [4.272, 4.018, 16.994], [4.463, 4.016, 19.991], [3.101, 5.756, 19.8], [0.494, 5.727, 22.144], [3.479, 5.263, 14.4], [1.895, 3.931, 20.051], [9.339, 7.518, 20.3], [0.493, 2.228, 22.146], [0.447, 7.301, 18.16], [9.691, 3.929, 20.332], [6.724, 2.115, 18.476], [0.825, 7.477, 23.956], [1.97, 9.226, 23.53], [9.881, 3.977, 22.432], [9.298, 1.823, 15.254], [8.515, 7.48, 23.906], [8.515, 0.478, 23.904], [9.779, 0.513, 20.226], [8.536, 9.361, 19.688], [4.633, 0.481, 22.428], [0.472, 0.607, 18.297], [5.744, 9.23, 22.14], [4.428, 0.49, 20.355], [8.466, 5.731, 21.946], [0.942, 0.066, 16.247], [1.188, 9.221, 18.471], [3.361, 2.246, 16.445], [9.139, 8.105, 17.828], [6.636, 6.095, 18.671], [10.121, 4.754, 15.877], [6.654, 7.914, 16.251], [3.817, 3.006, 14.38], [8.569, 5.298, 14.247], [6.733, 8.943, 18.825], [7.222, 3.979, 19.958], [4.099, 6.213, 18.055], [9.734, 5.584, 18.423], [9.324, 5.016, 15.069], [10.386, 0.31, 14.507], [7.958, 2.045, 16.674], [9.117, 9.346, 14.781], [1.711, 5.455, 17.972], [8.098, 9.217, 16.45], [3.188, 4.051, 14.67], [5.893, 4.112, 18.301], [1.434, 7.474, 16.359], [2.518, 9.238, 15.75], [1.707, 2.343, 17.923], [6.755, 7.039, 10.172]]}, "structure_after_r2SCAN": {"cell_angstrom": [10.5, 10.5, 29.0], "elements": "Si Si O O Si O Si O O O O O Si O O O Si O O O O Si O O Si O O O O O Si O O O O O O Si O O Si O O O Si O O O O O O Si O Si O O O Si O Si Si O Si Si Si Si Si O Si O Si O O O O Hf O Hf O O Hf O O Hf Hf Hf O Hf Hf O Hf O O O O O O O O Hf Hf O O O Hf Hf O Hf O O O O O Hf O O Hf Hf O O O Hf O O O O O Hf O O O Hf Hf O O O O Hf Hf Hf O O O O O Sn O O O O O O O O O O C Sn Sn O O Sn C Sn O Sn O O", "tags": "111011001010100101001111001110011000111011100111001000000111101000000110222122221111121121111222212122212212221121122211112111211122212211212121111111111111111111111111", "positions_angstrom": [[9.757, 7.46, 11.387], [9.875, 4.603, 11.04], [9.517, 7.616, 9.78], [8.092, 8.083, 7.508], [0.205, 2.842, 8.828], [10.418, 5.997, 11.65], [3.524, 4.917, 7.534], [3.116, 3.634, 6.59], [2.004, 9.544, 10.44], [4.098, 6.416, 5.042], [4.138, 3.186, 11.095], [0.769, 2.7, 5.613], [1.825, 8.969, 11.973], [2.774, 8.664, 6.012], [2.64, 6.227, 7.175], [7.69, 1.415, 9.417], [5.498, 5.743, 5.674], [0.164, 4.264, 9.645], [1.29, 6.825, 5.086], [4.812, 10.078, 5.606], [4.232, 8.363, 9.935], [4.436, 4.569, 10.298], [7.166, 0.386, 16.139], [3.948, 0.48, 10.573], [6.309, 0.128, 5.8], [5.06, 5.32, 7.181], [8.337, 7.715, 12.131], [4.268, 5.904, 11.154], [3.376, 4.602, 9.086], [6.863, 2.955, 7.244], [2.055, 2.389, 6.569], [5.196, 2.034, 9.019], [2.927, 7.799, 12.155], [10.346, 6.828, 7.427], [1.585, 2.335, 8.127], [8.13, 5.674, 8.522], [1.998, 9.647, 13.495], [7.438, 0.734, 10.88], [6.136, 1.485, 11.484], [6.619, 6.899, 5.618], [10.12, 1.79, 11.548], [10.401, 1.719, 9.951], [5.583, 8.027, 12.17], [3.594, 10.123, 8.041], [2.75, 7.057, 5.781], [10.106, 3.347, 12.019], [5.964, 4.539, 9.756], [7.171, 9.639, 10.766], [6.418, 1.572, 5.041], [9.166, 7.465, 5.186], [8.701, 1.048, 11.818], [3.431, 10.082, 6.435], [10.021, 4.987, 5.676], [7.791, 7.989, 5.901], [2.642, 0.963, 6.071], [6.151, 4.342, 5.067], [6.517, 0.387, 7.385], [4.281, 7.497, 11.335], [0.284, 8.528, 11.975], [3.43, 9.76, 9.643], [4.828, 1.812, 10.591], [9.66, 3.036, 7.596], [7.249, 5.482, 9.855], [9.029, 7.041, 8.348], [10.364, 6.546, 5.816], [6.956, 3.012, 5.61], [6.589, 1.735, 8.271], [8.534, 3.008, 5.214], [9.867, 3.431, 6.021], [8.268, 4.78, 10.892], [6.984, 8.14, 11.353], [7.341, 9.453, 5.348], [6.588, 7.568, 23.392], [8.98, 9.317, 21.384], [3.78, 0.567, 23.339], [0.894, 4.04, 18.121], [6.259, 2.318, 21.58], [10.397, 0.564, 21.87], [6.588, 0.568, 23.392], [3.731, 9.318, 21.382], [3.399, 6.028, 15.871], [9.993, 2.533, 17.684], [0.728, 1.026, 12.41], [6.16, 0.373, 18.22], [3.573, 2.299, 19.247], [7.732, 9.317, 22.969], [2.23, 7.349, 19.312], [8.713, 2.273, 19.363], [5.146, 7.568, 21.865], [4.019, 0.508, 15.174], [3.292, 9.209, 19.314], [4.566, 9.379, 17.742], [2.388, 0.685, 19.325], [6.259, 5.817, 21.58], [3.73, 2.319, 21.382], [1.338, 0.564, 23.395], [3.73, 5.821, 21.383], [4.666, 1.73, 17.628], [9.028, 4.068, 23.344], [8.78, 5.778, 19.251], [2.484, 5.815, 22.97], [6.588, 4.069, 23.393], [1.009, 9.316, 21.582], [2.603, 4.004, 15.042], [7.733, 5.817, 22.97], [2.483, 2.315, 22.97], [4.352, 7.822, 15.49], [7.733, 2.316, 22.97], [1.338, 4.066, 23.398], [3.779, 4.067, 23.338], [7.683, 0.514, 19.643], [4.752, 7.565, 19.751], [8.98, 2.318, 21.385], [5.888, 7.753, 17.288], [9.411, 0.131, 17.37], [3.78, 7.568, 23.341], [10.396, 7.565, 21.87], [5.147, 4.068, 21.866], [7.629, 3.887, 16.175], [4.688, 4.083, 16.496], [4.953, 4.083, 19.458], [3.568, 5.825, 19.264], [1.008, 5.815, 21.583], [3.913, 5.34, 13.894], [2.374, 4.021, 19.497], [9.87, 7.586, 19.738], [1.008, 2.316, 21.585], [0.857, 7.385, 17.695], [10.17, 4.034, 19.78], [7.148, 2.191, 17.977], [1.34, 7.565, 23.395], [2.485, 9.314, 22.969], [10.396, 4.065, 21.871], [9.701, 1.839, 14.804], [9.029, 7.568, 23.344], [9.029, 0.566, 23.342], [10.241, 0.603, 19.691], [8.996, 9.442, 19.154], [5.148, 0.569, 21.867], [0.912, 0.709, 17.82], [6.258, 9.318, 21.579], [4.899, 0.584, 19.807], [8.98, 5.819, 21.385], [1.423, 0.136, 15.87], [1.501, 9.297, 18.116], [3.779, 2.319, 15.911], [9.535, 8.186, 17.352], [7.085, 6.151, 18.123], [10.396, 4.798, 15.258], [7.042, 7.95, 15.757], [4.274, 3.09, 13.923], [8.604, 5.312, 13.874], [7.163, 9.013, 18.311], [7.706, 4.063, 19.392], [4.543, 6.258, 17.52], [10.161, 5.643, 17.84], [9.478, 5.042, 14.579], [10.789, 0.302, 14.184], [8.367, 2.061, 16.198], [9.54, 9.334, 14.397], [2.131, 5.548, 17.43], [8.454, 9.259, 16.0], [3.616, 4.136, 14.175], [6.345, 4.187, 17.75], [1.897, 7.617, 15.933], [3.005, 9.322, 15.313], [2.157, 2.434, 17.392], [6.784, 6.996, 10.21]]}, "run_times": ["melt and quench of 2 cells with the learned potential PET-MAD, 64 runs (168 atoms): 2,251 to 5,944 s each on 4 vCPUs (AMD EPYC, Intel Xeon).", "r²SCAN relaxation, 119 runs (168 atoms): 182 to 920 s each on 16 vCPUs (AMD EPYC, Intel Xeon).", "HSE06 single point, 4 runs (168 atoms): 528 to 928 s each on 16 vCPUs (AMD EPYC, Intel Xeon)."]}